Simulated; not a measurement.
{"formula": "SmZn5", "space_group": "P6/mmm", "property": "relaxed structure and formation energy", "method": {"name": "r²SCAN", "program": "our DFT code", "known_error": "On compounds of trivalent lanthanides with 4f in the core in our tests, it missed measured volumes by 1.5% and five formation enthalpies by 0.1 eV per atom on average. Its competing phases and elements may have used one too. Put on one zero, their energies agreed within 0.13 meV per atom in nine of ten, but about one magnetic run in fifty ended in another state."}, "notes": ["A learned potential took the relaxation's first steps, and DFT finished it. No distortion of lower symmetry was looked for, except any that an order of spins or orbitals brings, so the crystal may be unstable against one.", "The hull is built from a list of measured and predicted phases of these elements, in the same method. Most of those were relaxed by a learned potential and then loosely by DFT, which in a few left the potential's cell as it was.", "The states at the Fermi level are averaged over about 0.1 eV.", "A label such as Zn1 counts that element's sites, in the structure's order.", "The formation energy is relative to rhombohedral Sm and hcp Zn.", "Sm is calculated as trivalent, with its 4f electrons held in the core, so their moment and levels are left out. Its PAW file is pslibrary's, regenerated with an added f projector that was set by agreement with VASP.", "Holding 4f in the core leaves false steps in formation energy from one lanthanide to the next. The energy above the hull mostly cancels these steps. A frozen 4f shell overstates the lanthanides' contraction. In our r²SCAN tests against measured cells, insulators' volumes were typically 2% too large with Pr or Nd and 1 to 2% too small with Dy to Tm, against 0.5% too large with Y, La or Lu."], "caution": "Some of these results are doubtful; see the notes after them.", "structure": {"cell": {"a": 5.318, "c": 4.144}, "sites": [["Sm", "1a", 0, 0, 0], ["Zn", "2c", "1/3", "2/3", 0], ["Zn", "3g", 0.5, 0, 0.5]], "relaxed_in": "r²SCAN", "before_relaxation": {"source": "a measured one from the Crystallography Open Database", "space_group": "P6/mmm", "cell": {"a": 5.357, "c": 4.268}, "sites": [["Sm", "1a", 0, 0, 0], ["Zn", "2c", "1/3", "2/3", 0], ["Zn", "3g", 0.5, 0, 0.5]]}}, "values": {"formation_energy_eV_per_atom": -0.358, "energy_above_hull_meV_per_atom": 0, "band_gap_eV": 0.0, "states_at_fermi_level_per_eV_per_atom": 0.31, "unenhanced_sommerfeld_coefficient_mJ_per_K2_per_mol_of_atoms": 0.73, "density_g_per_cm3": 7.81, "volume_Å3_per_atom": 16.91, "magnetic_order_without_4f_moments": "none", "dimensions_of_bonding": 3, "is_polar": false, "nearest_neighbours_Å": {"Zn–Zn": 2.58, "Sm–Zn": 3.07}, "neighbours": {"Sm": "18 Zn (6 at 3.07 and 12 at 3.37 Å)", "Zn1": "9 Zn (6 at 2.58 and 3 at 3.07 Å) and 3 Sm at 3.07 Å", "Zn2": "8 Zn (4 at 2.58 and 4 at 2.66 Å) and 4 Sm at 3.37 Å [icosahedron]"}, "lowest_mixture_of_other_formulas": [{"formula": "SmZn4", "space_group": "Cmcm", "share_of_atoms": 0.583, "formation_energy_eV_per_atom": -0.377, "structure_is_by_analogy": true}, {"formula": "Sm3Zn22", "space_group": "I4_1/amd", "share_of_atoms": 0.417, "formation_energy_eV_per_atom": -0.318, "structure_is_from": "the Materials Project"}], "energy_above_that_mixture_meV_per_atom": -6}, "measured": ["Measured at an unlisted temperature: a = 5.357 Å and c = 4.268 Å (Green, Journal of the Less-Common Metals 32, 391, 1973; COD 1527434). The relaxed volume is 4.3% smaller.", "Measured: volume 17.68 Å³/atom (diffraction)."], "notes_on_the_results": {"notes": ["Learned potentials relaxed some other structures of this formula and put them higher, and DFT didn't calculate them, so one may still be lower. The nearest is in space group P6_3/mmc, and is estimated to lie about 25 meV per atom higher.", "The relaxed crystal is itself among the listed phases, one from the Materials Project, and the Materials Project or the COD lists a sample in its space group.", "No lower state came from starting with parallel or opposed spins."]}, "run_times": {"relaxation_and_ground_state": ["Our DFT code, r²SCAN single point, 10 runs: from 6 s (6 atoms, 441 k-points, light settings) to 12 s (12 atoms, 245 k-points, spin-polarised, light settings) on 4 vCPUs (AMD EPYC), summing to 81 s.", "Our DFT code, r²SCAN single point, 2 runs (12 atoms, spin-polarised, light settings): 10 s (240 k-points) and 11 s (216 k-points) on 16 vCPUs (AMD EPYC).", "Our DFT code, r²SCAN relaxation (6 atoms, 441 k-points, 4 steps): 10 s on 4 vCPUs (AMD EPYC).", "Our DFT code, r²SCAN relaxation (6 atoms, 1,200 k-points, 4 steps): 7 s on 16 vCPUs (AMD EPYC).", "Our DFT code, r²SCAN single point with band energies (6 atoms, 640 k-points, bands at 192 k-points): 11 s on 4 vCPUs (AMD EPYC).", "Together these used 14 vCPU-minutes."]}}